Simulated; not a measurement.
{"formula": "Hg3PuTe2F6", "space_group": "C2/m", "property": "band gap", "method": {"name": "HSE06, without phonons or spin–orbit coupling", "program": "dft", "known_error": "We have no test on such magnets, and in our tests on four magnetic dioxides of actinides HSE06 missed the measured gap by 0.3 eV on average."}, "notes": ["The least direct gap is taken within one spin.", "HSE06's band edges were sought on its k-mesh, at points where the ground state's bands lie at or near their edges, and where its own levels pointed to a narrower gap. So a place that symmetry doesn't fix is usually taken from those bands, and is only rough.", "HSE06 with spin–orbit coupling isn't set up here for magnets.", "Spin–orbit coupling, which is left out, splits a partly filled f shell, and may change this gap markedly.", "Coordinates of k are in the reciprocal axes of the conventional cell.", "The remaining notes are on the crystal's structure and ground state.", "A partly filled 5f shell has several states in r²SCAN, and a calculation can end in one that is up to 0.1 eV per atom above the lowest, with another gap and another ranking of the magnetic orders.", "r²SCAN puts the filled 5f levels of plutonium too high and the empty ones too low, so the real gap may be much wider than r²SCAN's, as it was by 1.5 to 2 eV in our tests of three dioxides.", "r²SCAN+rVV10 can choose the wrong magnetic order, or give one to a crystal that really has none."], "caution": "The crystal's structure or ground state is in some doubt; see the notes after the results.", "structure": {"cell": {"a": 15.466, "b": 8.37, "c": 4.104, "beta": 118.96}, "sites": [["Hg", "2a", 0, 0, 0], ["Hg", "4f", 0.25, 0.25, 0.5], ["Pu", "2d", 0, 0.5, 0.5], ["Te", "4i", 0.177, 0, 0.0413], ["F", "4i", 0.4095, 0, 0.8524], ["F", "8j", 0.0964, 0.2914, 0.6353]], "relaxed_in": "r²SCAN+rVV10", "starting_structure": "a calculated one from the Alexandria database"}, "values": {"band_gap_eV": 2.23, "gap_type": "indirect", "valence_top_at": "near k = (0, 0.67, 0)", "conduction_bottom_at": "zone-boundary point k = (0.5, 0.5, −0.5)", "least_direct_gap_eV": 2.38, "least_direct_gap_at": "near k = (0, 0.67, 0)", "band_gap_with_spin_orbit_eV": null}, "ground_state": {"method": "r²SCAN+rVV10", "program": "dft", "energy_above_hull_meV_per_atom": 0, "band_gap_eV": 1.38, "magnetic_order": "ferromagnetic", "kind_of_order_is_decided_in_this_method": false}, "notes_on_the_results": {"notes": ["Both edges belong to the majority spin.", "The remaining notes are on the crystal's structure and ground state.", "The crystal's relaxation moved far from the starting structure.", "The crystal's strongest bonds, judged by their lengths, formed layers before its relaxation, and now form a three-dimensional network.", "The ground state's moments on plutonium are the spins alone, without the orbital moments that spin–orbit coupling brings. The real moments on plutonium, and their order, may be quite different, or they may vanish.", "The magnetic order is undecided, since the lowest states are too close to rank with confidence.", "The magnetic order is in doubt, since the runs that ranked the orders may have filled the orbitals differently."]}, "run_times": {"this_property": ["HSE06 single point with band energies, 2 runs (12 atoms, 36 k-points, bands at 5 k-points, spin-polarised): 6.2 to 8.2 min each on 16 vCPUs (Intel Xeon).", "PBEsol+U single point, 2 runs (12 atoms, 12 k-points, spin-polarised): 10 to 32 s each on 4 vCPUs (AMD EPYC).", "PBEsol+U search for the lowest filling of the orbitals (12 atoms, 12 k-points, spin-polarised, light settings): 37 s on 4 vCPUs (AMD EPYC).", "Together these used 3.9 vCPU-hours."]}}